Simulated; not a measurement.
{"material": "amorphous Hf₀.₆Mg₀.₄O₁.₆ on monolayer MoTe₂", "family": "amorphous insulators on monolayer channels", "design": {"channel": "MoTe2", "host": "Hf", "guest": "Mg", "share": 0.4, "nitrogen": 0}, "what": "one cell of amorphous Hf₀.₆Mg₀.₄O₁.₆", "formula": "Hf24Mg16O64", "method": "Quenched from the melt with the learned potential PET-MAD, which also gave the vibrations, and relaxed with its cell in r²SCAN (our DFT code). The gap with vibrations is from one snapshot, so its difference from the gap at rest is noisy. A gap is at Γ. It passes over one filled level for every 20 anions, and up to as many empty ones that are spread over fewer than ten atoms. The optical permittivity is from r²SCAN in VASP.", "check_against_measurements": {"summary": "This method failed its check, against 20 barriers for holes by photoemission on MoS₂ and WS₂ of one or more layers. A change of insulator was 1.31 eV off (root mean square), where 0.5 was allowed and predicting no change gives 1.28. The values were 1.0 eV off, and the worst, one each of TiO₂ and ZnO, 2.5 eV. Three changes of channel on silica were 0.95 eV off, against 0.57. Six conduction edges by internal photoemission were from 0.4 eV too low to 1.4 eV too high. These figures are from before hydrogen was tethered to the anions in the melt. The channel's gap, which the barrier for electrons subtracts, is unchecked, as are the density, the permittivity and the bonds.", "properties": {}}, "caveats": ["By our own rule, a cell is partly crystallised if its cations' strongest Bragg peak is over half a perfect crystal's. Glassy ones have 0.15 to 0.4 of it, and some lie between.", "The hybrid's gaps of these glasses can miss those of real films by about 2 eV either way. Silica's is 9.9 eV against a measured 8.9 (Afanas'ev and Stesmans, 2000)."], "quench_ps": 14.1, "partly_crystallised": false, "density_g_cm3": 7.378, "optical_permittivity_zz": 3.724, "gap_ev": {"r2scan": 4.513, "hse06": 5.562, "dielectric_dependent_pbe0": 6.486, "dielectric_dependent_pbe0_with_vibrations": 6.248}, "cations": {"Hf": {"anions_around": 6.458, "median_bond_angstrom": 2.117}, "Mg": {"anions_around": 5.125, "median_bond_angstrom": 2.036}}, "largest_force_left_ev_angstrom": 0.027, "structure_from_learned_potential": {"lattice_angstrom": [[10.911, 0.0, 0.0], [0.0, 10.911, 0.0], [0.0, 0.0, 10.911]], "sites_fractional": [["O", 0.7166, 0.669, 0.1487], ["Hf", 0.6919, 0.1699, 0.7667], ["Hf", 0.8926, 0.959, 0.6855], ["Hf", 0.8982, 0.6339, 0.091], ["O", 0.3211, 0.7357, 0.2429], ["O", 0.1475, 0.452, 0.4976], ["O", 0.0081, 0.5313, 0.2908], ["Hf", 0.574, 0.3024, 0.2879], ["Hf", 0.2055, 0.0717, 0.6108], ["Mg", 0.3281, 0.4899, 0.4568], ["O", 0.8575, 0.1541, 0.6646], ["O", 0.9424, 0.2704, 0.3542], ["Hf", 0.8345, 0.2343, 0.4903], ["Mg", 0.6992, 0.6515, 0.3206], ["O", 0.4725, 0.6595, 0.0559], ["O", 0.3074, 0.6909, 0.5171], ["O", 0.9027, 0.399, 0.5698], ["O", 0.6458, 0.538, 0.6508], ["Hf", 0.4913, 0.4787, 0.7577], ["O", 0.971, 0.4866, 0.7908], ["Mg", 0.3916, 0.7874, 0.6592], ["Hf", 0.0786, 0.8955, 0.1735], ["O", 0.7136, 0.8465, 0.3448], ["O", 0.4966, 0.3812, 0.1258], ["O", 0.239, 0.8878, 0.6834], ["Mg", 0.6133, 0.4778, 0.473], ["O", 0.7825, 0.0747, 0.4131], ["Mg", 0.9005, 0.9059, 0.9473], ["O", 0.2912, 0.8221, 0.9632], ["Hf", 0.9803, 0.5408, 0.4744], ["O", 0.4189, 0.1879, 0.2002], ["O", 0.6202, 0.525, 0.8946], ["Mg", 0.8626, 0.13, 0.2494], ["O", 0.7872, 0.0053, 0.8326], ["O", 0.5658, 0.6449, 0.4393], ["O", 0.9989, 0.8617, 0.7993], ["O", 0.2512, 0.9737, 0.1944], ["Hf", 0.6, 0.5312, 0.0855], ["O", 0.6858, 0.188, 0.1927], ["O", 0.4215, 0.6558, 0.7765], ["O", 0.2919, 0.185, 0.4653], ["Mg", 0.8829, 0.9128, 0.4074], ["Hf", 0.6912, 0.7144, 0.5734], ["O", 0.9736, 0.9922, 0.2766], ["Mg", 0.0002, 0.6795, 0.7737], ["O", 0.4716, 0.9206, 0.3481], ["Hf", 0.1817, 0.6254, 0.2333], ["O", 0.022, 0.9417, 0.5516], ["O", 0.9856, 0.2641, 0.895], ["Hf", 0.5472, 0.1199, 0.0699], ["O", 0.2487, 0.9586, 0.46], ["O", 0.5565, 0.9434, 0.0973], ["Mg", 0.7015, 0.8511, 0.1623], ["O", 0.0601, 0.9782, 0.0104], ["O", 0.3585, 0.1533, 0.6785], ["O", 0.175, 0.1023, 0.8109], ["O", 0.6757, 0.3105, 0.4654], ["O", 0.4286, 0.1418, 0.9373], ["O", 0.3723, 0.441, 0.6243], ["Hf", 0.1549, 0.804, 0.517], ["O", 0.9971, 0.4626, 0.0575], ["O", 0.4636, 0.3736, 0.424], ["O", 0.1713, 0.2811, 0.2476], ["O", 0.7886, 0.3355, 0.7986], ["O", 0.872, 0.6575, 0.9198], ["Hf", 0.3301, 0.6505, 0.9373], ["Hf", 0.4726, 0.237, 0.5575], ["Hf", 0.3462, 0.0559, 0.3316], ["Mg", 0.0091, 0.3588, 0.211], ["O", 0.0736, 0.7117, 0.1071], ["O", 0.5507, 0.2976, 0.7257], ["Hf", 0.6177, 0.9751, 0.4608], ["Mg", 0.1354, 0.2802, 0.4265], ["O", 0.0598, 0.659, 0.5971], ["Hf", 0.9878, 0.3072, 0.7163], ["O", 0.2081, 0.2848, 0.0002], ["Hf", 0.8286, 0.2973, 0.9946], ["O", 0.6092, 0.0978, 0.6165], ["O", 0.7748, 0.4588, 0.0515], ["O", 0.8192, 0.685, 0.7032], ["Hf", 0.1196, 0.4462, 0.9252], ["Mg", 0.4273, 0.7509, 0.3913], ["O", 0.1713, 0.6045, 0.8337], ["Hf", 0.3048, 0.3558, 0.1524], ["O", 0.2371, 0.5247, 0.0624], ["O", 0.545, 0.8408, 0.5792], ["O", 0.9371, 0.2134, 0.1126], ["O", 0.7777, 0.8865, 0.5673], ["O", 0.0903, 0.7631, 0.3485], ["O", 0.2943, 0.4873, 0.2833], ["Mg", 0.204, 0.5153, 0.6659], ["O", 0.6487, 0.4734, 0.2773], ["O", 0.1649, 0.3558, 0.7588], ["O", 0.3682, 0.4216, 0.8822], ["Hf", 0.3121, 0.237, 0.8394], ["Mg", 0.1723, 0.9218, 0.8612], ["Hf", 0.7816, 0.5336, 0.8013], ["O", 0.8745, 0.834, 0.1064], ["O", 0.0705, 0.1985, 0.5804], ["O", 0.6805, 0.1889, 0.9541], ["Mg", 0.3899, 0.8506, 0.1196], ["O", 0.8134, 0.629, 0.4551], ["O", 0.5203, 0.1344, 0.405], ["Mg", 0.0798, 0.1537, 0.0005]]}, "structure_after_r2scan": {"lattice_angstrom": [[10.782, 0.15, -0.22], [0.15, 10.506, -0.014], [-0.22, -0.014, 11.326]], "sites_fractional": [["O", 0.7147, 0.6742, 0.155], ["Hf", 0.6971, 0.1693, 0.7637], ["Hf", 0.8898, 0.9508, 0.6781], ["Hf", 0.8962, 0.6316, 0.1058], ["O", 0.2433, 0.7159, 0.3476], ["O", 0.1524, 0.4845, 0.4427], ["O", 0.9713, 0.5294, 0.2778], ["Hf", 0.5803, 0.3032, 0.2946], ["Hf", 0.1954, 0.0651, 0.5983], ["Mg", 0.3885, 0.5204, 0.4521], ["O", 0.8655, 0.1525, 0.6641], ["O", 0.9709, 0.2518, 0.3431], ["Hf", 0.8743, 0.2248, 0.4816], ["Mg", 0.6695, 0.6619, 0.3219], ["O", 0.4622, 0.6714, 0.0754], ["O", 0.3135, 0.6777, 0.559], ["O", 0.9098, 0.4076, 0.5671], ["O", 0.6399, 0.5398, 0.6628], ["Hf", 0.4886, 0.4766, 0.7632], ["O", 0.9604, 0.4945, 0.7984], ["Mg", 0.3898, 0.7952, 0.6787], ["Hf", 0.0794, 0.8909, 0.1579], ["O", 0.7142, 0.8496, 0.3362], ["O", 0.5139, 0.3566, 0.1048], ["O", 0.2312, 0.8876, 0.6809], ["Mg", 0.6574, 0.4708, 0.4852], ["O", 0.7969, 0.0686, 0.4122], ["Mg", 0.8913, 0.8776, 0.9343], ["O", 0.2925, 0.832, 0.9579], ["Hf", 0.9661, 0.5625, 0.4614], ["O", 0.4128, 0.184, 0.2031], ["O", 0.6179, 0.5233, 0.9027], ["Mg", 0.8684, 0.1225, 0.2436], ["O", 0.7791, 0.9947, 0.8162], ["O", 0.5436, 0.6386, 0.4485], ["O", 0.9991, 0.8578, 0.7934], ["O", 0.26, 0.9566, 0.1921], ["Hf", 0.5981, 0.532, 0.0907], ["O", 0.6873, 0.1793, 0.2004], ["O", 0.4235, 0.6606, 0.7922], ["O", 0.2879, 0.1839, 0.456], ["Mg", 0.8932, 0.8979, 0.4009], ["Hf", 0.6753, 0.7149, 0.5803], ["O", 0.9895, 0.9813, 0.2768], ["Mg", 0.0062, 0.6747, 0.7661], ["O", 0.4768, 0.9116, 0.3396], ["Hf", 0.1762, 0.5683, 0.2604], ["O", 0.0283, 0.9522, 0.5566], ["O", 0.9892, 0.272, 0.8908], ["Hf", 0.5536, 0.1399, 0.064], ["O", 0.2617, 0.9435, 0.4613], ["O", 0.563, 0.9555, 0.0917], ["Mg", 0.7076, 0.8614, 0.1614], ["O", 0.0582, 0.9685, 0.9987], ["O", 0.3492, 0.1426, 0.6744], ["O", 0.1641, 0.1081, 0.8025], ["O", 0.7278, 0.3169, 0.4177], ["O", 0.4238, 0.1385, 0.9363], ["O", 0.3743, 0.4258, 0.6208], ["Hf", 0.1555, 0.7868, 0.5104], ["O", 0.9964, 0.4623, 0.0497], ["O", 0.5054, 0.3736, 0.4512], ["O", 0.1696, 0.3412, 0.236], ["O", 0.7836, 0.3413, 0.7967], ["O", 0.8599, 0.6713, 0.9333], ["Hf", 0.3277, 0.65, 0.942], ["Hf", 0.4618, 0.2337, 0.5635], ["Hf", 0.3492, 0.05, 0.3281], ["Mg", 0.9925, 0.3558, 0.2011], ["O", 0.0778, 0.6988, 0.1471], ["O", 0.5358, 0.2849, 0.7407], ["Hf", 0.6281, 0.9796, 0.4506], ["Mg", 0.1437, 0.2968, 0.4098], ["O", 0.0676, 0.6404, 0.6073], ["Hf", 0.9857, 0.3135, 0.715], ["O", 0.2136, 0.2787, 0.9924], ["Hf", 0.8351, 0.3035, 0.9866], ["O", 0.6172, 0.1101, 0.6066], ["O", 0.7766, 0.456, 0.0714], ["O", 0.811, 0.7018, 0.71], ["Hf", 0.119, 0.4491, 0.9242], ["Mg", 0.4096, 0.7759, 0.4318], ["O", 0.16, 0.6218, 0.858], ["Hf", 0.3186, 0.3536, 0.1377], ["O", 0.2412, 0.5228, 0.0662], ["O", 0.5321, 0.8497, 0.5744], ["O", 0.9373, 0.2041, 0.1033], ["O", 0.7743, 0.8791, 0.556], ["O", 0.0003, 0.7431, 0.411], ["O", 0.3523, 0.4828, 0.274], ["Mg", 0.2128, 0.518, 0.6311], ["O", 0.6253, 0.4858, 0.2681], ["O", 0.1618, 0.3712, 0.7505], ["O", 0.3607, 0.4291, 0.8798], ["Hf", 0.3106, 0.2344, 0.8292], ["Mg", 0.1673, 0.9197, 0.8494], ["Hf", 0.7768, 0.5505, 0.8117], ["O", 0.8791, 0.8401, 0.1043], ["O", 0.0695, 0.216, 0.5679], ["O", 0.6896, 0.1875, 0.9509], ["Mg", 0.4031, 0.8668, 0.0973], ["O", 0.7798, 0.6121, 0.4627], ["O", 0.518, 0.1364, 0.4055], ["Mg", 0.0832, 0.1476, 0.9822]]}, "run_times": ["r²SCAN and HSE06 on the channel in our DFT code, 2 runs (3 to 12 atoms): 17 to 235 s each on 16 vCPUs (AMD EPYC, Intel Xeon).", "melt, quench and vibrations of the glass with PET-MAD, 6 runs (104 atoms): 1,534 to 2,556 s each on 4 vCPUs (AMD EPYC).", "r²SCAN relaxation of the glass in our DFT code, 6 runs (104 atoms): 89 to 651 s each on 16 vCPUs (AMD EPYC, Intel Xeon).", "levels of the glass in our DFT code, once with HSE06 and twice with dielectric-dependent PBE0, 6 runs (104 atoms): 507 to 1,567 s each on 16 vCPUs (AMD EPYC, Intel Xeon).", "melt and quench of the film with PET-MAD, 16 runs (160 atoms): 1,097 to 3,594 s each on 4 vCPUs (AMD EPYC, Intel Xeon).", "relaxation of the sheet on the film with PET-MAD and D3, 16 runs (196 atoms): 483 to 743 s each on 4 vCPUs (AMD EPYC).", "r²SCAN+rVV10 relaxation of the stack in our DFT code, 16 runs (196 atoms): 129 to 332 s each on 16 vCPUs (AMD EPYC, Intel Xeon)."]}